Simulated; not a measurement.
{"formula": "Y2CuB4O10", "space_group": "P2_1/c", "property": "electronic permittivity and Born charges", "method": {"name": "HSE06 perturbation theory, with the ions held, on the structure from r²SCAN, in its magnetic order", "program": "dft", "known_error": "In our tests of HSE06 on 15 magnetic insulators, beside four in which it gave no value or didn't finish, the electronic permittivity was typically 6% from the measured one, and no crystal's mean error was much over 10%, except in two compounds of Eu, whose values were 20 and 51% too high."}, "notes": ["The indices and the reflectance, at normal incidence, hold well below the gap and above the vibrations, and the polarisability is by Clausius and Mossotti's relation. A single permittivity is a mean over directions, and the single index and the reflectance follow from the mean electronic permittivity. The principal indices are listed lowest first, and the birefringence is their spread.", "Tensors have x along a and y in the plane of a and b, and a Born tensor is that of the atom at its site's listed position, with a row for each direction of the field. An element's sites are numbered in the structure's order.", "The structure's stability wasn't tested in HSE06.", "The remaining notes are on the crystal's structure and ground state.", "r²SCAN can choose the wrong magnetic order, or give one to a crystal that really has none."], "caution": "Some of these results are doubtful; see the notes after them.", "structure": {"cell": {"a": 4.567, "b": 7.258, "c": 9.321, "beta": 90.58}, "sites": [["Y", "4e", 0.0035, 0.1042, 0.6659], ["Cu", "2a", 0, 0, 0], ["B", "4e", 0.4615, 0.7336, 0.082], ["B", "4e", 0.4711, 0.0987, 0.1603], ["O", "4e", 0.2155, 0.5894, 0.3365], ["O", "4e", 0.2315, 0.6125, 0.0432], ["O", "4e", 0.3224, 0.5864, 0.6374], ["O", "4e", 0.3432, 0.1675, 0.2982], ["O", "4e", 0.3563, 0.2203, 0.0447]], "relaxed_in": "r²SCAN", "starting_structure": "a guess, made by putting other elements into another crystal's structure, and relaxing or resizing it with learned potentials"}, "values": {"electronic_permittivity": 3.46, "refractive_index": 1.86, "principal_refractive_indices": [1.829, 1.868, 1.88], "birefringence": 0.051, "reflectance_below_the_gap": 0.09, "electronic_polarisability_Å3_per_formula_unit": 16.6, "electronic_permittivity_tensor": [[3.49, 0, 0], [0, 3.35, 0], [0, 0, 3.53]], "born_charges_e": [{"site": "Y", "mean": 3.77, "tensor": [[3.55, 0.08, -0.03], [-0.12, 3.81, -0.14], [-0.01, -0.2, 3.97]]}, {"site": "Cu", "mean": 2.0, "tensor": [[2.32, -0.04, 0.08], [-0.15, 1.69, 0.14], [0.02, 0.13, 1.98]]}, {"site": "B1", "mean": 2.68, "tensor": [[2.67, 0.13, 0], [0.12, 2.72, 0], [0.16, -0.1, 2.65]]}, {"site": "B2", "mean": 2.42, "tensor": [[2.71, 0.26, 0.12], [-0.03, 2.23, 0.06], [-0.12, 0.07, 2.33]]}, {"site": "O1", "mean": -1.93, "tensor": [[-2.46, -0.03, 0.03], [-0.13, -1.68, -0.06], [0.12, -0.13, -1.66]]}, {"site": "O2", "mean": -2.1, "tensor": [[-2.09, -0.68, -0.3], [-0.79, -2.09, 0.09], [-0.35, 0.11, -2.11]]}, {"site": "O3", "mean": -1.94, "tensor": [[-1.77, 0.1, 0.03], [-0.09, -2.39, 0.22], [0.05, 0.19, -1.64]]}, {"site": "O4", "mean": -1.96, "tensor": [[-1.84, -0.18, -0.24], [-0.09, -1.67, -0.38], [-0.16, -0.36, -2.36]]}, {"site": "O5", "mean": -1.95, "tensor": [[-1.92, 0.04, 0.35], [0.05, -1.77, 0.3], [0.3, 0.34, -2.16]]}]}, "ground_state": {"method": "r²SCAN", "program": "dft", "energy_above_hull_meV_per_atom": 3, "magnetic_order": "ferromagnetic", "kind_of_order_is_decided_in_this_method": false}, "notes_on_the_results": {"notes": ["Where the gap without exact exchange is narrow or closed, as it is here, HSE06's electronic permittivity can be far off.", "The remaining notes are on the crystal's structure and ground state.", "The magnetic order is undecided, since the lowest states are too close to rank with confidence.", "Without a U, the gap in r²SCAN of a compound with moments on an open d shell can be several times too narrow."]}, "run_times": {"this_property": ["HSE06 single point (34 atoms, 36 k-points, spin-polarised): 72 s on 16 vCPUs (AMD EPYC).", "HSE06 DFPT permittivity and Born charges with their ground state (34 atoms, 36 k-points, further k-points of its own for the field's response, spin-polarised): 8.7 min on 32 vCPUs (AMD EPYC).", "Together these used 4.9 vCPU-hours."]}}